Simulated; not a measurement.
{"what": "Decomposition of IrI3 in the gas", "formula": "IrI3", "about": "The first step by which one uncharged molecule falls into two, in the gas, which competes with atomic layer deposition. Routes of several steps, chains of radicals, reactions between molecules and those on surfaces weren't searched, and any of them can be far faster. The molecule is a precursor, a co-reactant or a possible by-product of a cycle that deposits a conductor, and may never have been made. Formulas show which atoms are joined, and no multiple bonds.", "method": {"program": "The DFT code, in Gaussian basis sets, with all electrons and scalar relativity (X2C), but for the values that are marked as in plane waves.", "search": "The learned potential OrbMol-v2 searched each species' shapes, conformers and spins. It also ranked the breaking of every bond outside a ring, and the usual eliminations, in which an atom or group moves through a ring of up to six to another that then leaves. It sought the saddles of up to six with low products. DFT followed the loss of each ligand from a metal, and what the potential found likeliest of the rest. Retro-ene steps, those that break two bonds of a ring, and most within one alkyl group weren't searched.", "structures": "The lowest few forms of each low spin, and the saddles, were relaxed in PBE0-D3(BJ), which also gave the harmonic vibrations. That used x2c-TZVPPall on C and H, and the energies' basis on other atoms.", "energies": "Single points on those structures, each with a search for lower electronic states, in x2c-TZVPPall (quadruple zeta from K on) with added diffuse functions, and with no counterpoise correction. Open shells are unrestricted, and so is a singlet where that lowers it. Each species has the spin that is lowest in ωB97M-V, which is the main method, and a saddle has the molecule's. ωB97M(2) is a double hybrid, which can fail badly for a partly filled d shell.", "CCSD(T)": "On restricted Hartree–Fock orbitals, in x2c-TZVPPall, plus MP2's change on going to x2c-QZVPPall with added diffuse functions. Hf to Hg instead have cc-pwCVTZ-PP and cc-pwCVQZ-PP, with core potentials. The valence is correlated, with any shells just under it. It isn't extrapolated to a complete basis.", "plane_waves": "Four functionals that are used on metals' surfaces are shown for comparison, and enter no rate. They are PAW single points on the same structures and spins, with 10 Å or more between periodic images, and cutoffs centred on 510 or 570 eV. RPBE has no dispersion, and optB88-vdW is close kin to rev-vdW-DF2, so their agreement shows little.", "thermal_terms": "An ideal gas of rigid rotors with unscaled harmonic vibrations, in one conformer. The entropy of modes under about 100 cm⁻¹ is damped by Grimme's formula. All the methods share these terms, and the spin–orbit shift.", "charges_and_bond_orders": "Intrinsic charges come from the DFT code's own form of intrinsic atomic orbitals, and bond orders are Wiberg–Mayer indices in similar orbitals.", "rates": "A channel with a saddle has transition-state theory's rate, with no tunnelling. One without is a rough ceiling, as no path was calculated: the equilibrium constant, times the rate at which its products would rejoin at every collision of hard spheres 5 Å across. That ceiling and kT/h cap every channel. A barrier to rejoining, a change of spin or the need to line up can make the real rate lower by powers of ten. Each is then slowed to 100 Pa of N2 by Lindemann and Hinshelwood's formula, with strong collisions and harmonic states. They're forward rates alone, and an error of 10 kJ/mol changes one 8-fold at 300 °C. The shared entropies' error can be tenfold too, and isn't in the spread."}, "check_against_measurements": "On 30 measured transition metals' bond enthalpies (nearly all to F, Cl or methyl, and none of them to Zr or Hf), ωB97M-V is off by a mean of 18 kJ/mol (4.8%), and passes the marks that were set beforehand. Those had too few cases like this molecule's fastest channel to check it. Against 5 measured rates of silanes' and aluminium alkyls' eliminations at high pressure, the rates were off by a mean factor of 18.1 in ωB97M-V, 19.8 in PBE0-D3(BJ) and 86.0 in r²SCAN-D4. As free-energy barriers, in ωB97M-V, 8 differences between them of over 0.2 eV (0.68 on average) were 29% off, and 100% had the right sign. So ωB97M-V missed our pass mark (tenfold, with differences under 50% off and 85% right in sign). No transition metal's rate was checked, nor the slowing at low pressure.", "searched": {"starts_of_the_molecule": 66, "channels_ranked_by_the_learned_potential": 2, "saddles_sought": 0, "saddles_that_it_found": 0}, "doubts": ["Some of these results are doubtful; see the notes after them."], "channels": [{"reaction": "IrI3 → IrI2 + I", "how": "a ligand leaves the metal", "products_less_the_molecule": {"enthalpy_at_298_K_kJ_per_mol": {"ωB97M-V": 133.3, "PBE0-D3(BJ)": 170.3, "r²SCAN-D4": 180.7, "ωB97M(2)": 178.1, "CCSD(T)": 164.7}, "agreement": "They agree on its sign, and span 47 kJ/mol, or 35% of ωB97M-V's.", "the_same_in_plane_waves": {"rev-vdW-DF2": 205.8, "r²SCAN+rVV10": 185.4, "optB88-vdW": 200.8, "RPBE": 166.5}, "spin–orbit_shift_within_those_kJ_per_mol (self-consistent two-component PBE0's)": -37.0, "PBE0-D3(BJ)_entropy_at_298_K_and_1_bar_J_per_mol_K": 105}, "ceiling_on_the_forward_rate_at_300_°C": {"log10_per_s_in_100_Pa_of_N2": {"ωB97M-V": -0.3, "PBE0-D3(BJ)": -3.2, "r²SCAN-D4": -4.0, "ωB97M(2)": -3.8, "CCSD(T)": -2.7}, "in_ωB97M-V": {"at_high_pressure": {"log10_per_s": 3.0, "Arrhenius_energy_kJ_per_mol": 133, "log10_of_the_prefactor_per_s": 15.1}, "log10_of_the_share_of_10_Pa_of_this_reactant_that_this_step_alone_would_split_at_equilibrium": -1.3}}}], "these_channels_together": {"conditions": "10 Pa of the vapour in 100 Pa of N2. In ωB97M-V at 300 °C the fastest is IrI3 → IrI2 + I, which has only a ceiling. It's for single molecules, with no oligomer counted.", "fastest_of_them_at_300_°C": "the same in every method", "log10_of_the_ceiling_on_the_forward_rate_per_s": {"100 °C": {"ωB97M-V": -6.0, "PBE0-D3(BJ)": -10.6, "r²SCAN-D4": -12.0, "ωB97M(2)": -11.7, "CCSD(T)": -9.9}, "200 °C": {"ωB97M-V": -2.5, "PBE0-D3(BJ)": -6.1, "r²SCAN-D4": -7.1, "ωB97M(2)": -6.9, "CCSD(T)": -5.5}, "300 °C": {"ωB97M-V": -0.3, "PBE0-D3(BJ)": -3.2, "r²SCAN-D4": -4.0, "ωB97M(2)": -3.8, "CCSD(T)": -2.7}, "400 °C": {"ωB97M-V": 1.2, "PBE0-D3(BJ)": -1.2, "r²SCAN-D4": -1.9, "ωB97M(2)": -1.7, "CCSD(T)": -0.8}}, "spread_across_methods_in_powers_of_ten": {"100 °C": 6.0, "200 °C": 4.6, "300 °C": 3.7, "400 °C": 3.1}, "°C_at_which_the_ceiling_on_the_forward_rate_reaches_0.01_per_s": {"ωB97M-V": 220, "PBE0-D3(BJ)": 355, "r²SCAN-D4": 395, "ωB97M(2)": 385, "CCSD(T)": 335}, "°C_at_which_IrI3 → IrI2 + I_alone_would_split_1%_of_10_Pa_of_its_reactant_at_equilibrium": {"ωB97M-V": 240, "PBE0-D3(BJ)": 380, "r²SCAN-D4": 420, "ωB97M(2)": 410, "CCSD(T)": 360}}, "species": [{"species": "IrI3", "spin_in_ωB97M-V": "triplet", "spins_relaxed_in_DFT": ["singlet", "triplet", "quintet"], "other_low_spins'_electronic_energies_over_it_kJ_per_mol": {"singlet": {"ωB97M-V": 2.1, "PBE0-D3(BJ)": 7.9, "r²SCAN-D4": 12.7, "ωB97M(2)": -6.5}, "quintet": {"ωB97M-V": 21.4, "PBE0-D3(BJ)": 18.1, "r²SCAN-D4": 13.8, "ωB97M(2)": 30.3}}, "in_PBE0-D3(BJ)": {"ligands": [{"ligand": "I", "count": 3, "distances_Å": {"Ir–I": [2.481]}, "summed_bond_order": 0.95, "intrinsic_charge_e": -0.15}], "centre's_charge_e": {"intrinsic": 0.36, "Bader": 0.25}, "dipole_moment_D": 0.39, "highest_filled_level_eV": -6.78, "orbital_gap_eV": 2.33, "zero_point_energy_kJ_per_mol": 4.8, "entropy_at_298_K_J_per_mol_K": 401, "atoms_Å": "Ir 0.000 0.000 0.000; I 0.240 1.318 2.089; I -2.298 0.456 -0.821; I 1.005 -1.565 -1.642"}}, {"species": "IrI2", "spin_in_ωB97M-V": "quartet", "spins_relaxed_in_DFT": ["doublet", "quartet"], "other_low_spins'_electronic_energies_over_it_kJ_per_mol": {"broken-symmetry doublet": {"ωB97M-V": 54.5, "PBE0-D3(BJ)": 49.4, "r²SCAN-D4": 41.7, "ωB97M(2)": 50.5}}, "in_PBE0-D3(BJ)": {"ligands": [{"ligand": "I", "count": 2, "distances_Å": {"Ir–I": [2.481]}, "summed_bond_order": 0.98, "intrinsic_charge_e": -0.22}], "centre's_charge_e": {"intrinsic": 0.44, "Bader": 0.33}, "atoms_Å": "Ir 0.000 0.000 0.000; I 0.726 2.043 1.205; I -0.726 -2.044 -1.205"}}, {"species": "I", "spin_in_ωB97M-V": "doublet"}], "relaxed_again_in_plane_waves": {"method": "From the same search, relaxed in rev-vdW-DF2 with the spin held, and with vibrations by finite differences. Its entropy is harmonic, at 1 bar, with softer modes raised to 50 cm⁻¹.", "species": [{"species": "IrI3", "in_rev-vdW-DF2": {"spin": "triplet", "entropy_at_298_K_J_per_mol_K": 416, "wavenumbers_cm⁻¹_(imaginary_as_negative)": "38 50 55 176 221 228"}, "other_low_spins'_electronic_energies_over_it_kJ_per_mol": {"singlet": {"rev-vdW-DF2": 0.2, "r²SCAN+rVV10": 11.9, "optB88-vdW": 1.1, "RPBE": 5.0}, "quintet": {"rev-vdW-DF2": 26.5, "r²SCAN+rVV10": 15.9, "optB88-vdW": 25.8, "RPBE": 18.7}}, "the_singlet_was_relaxed_as_a_closed_shell_and_its_energy_has_opposed_spins_in": ["r²SCAN+rVV10"]}]}, "notes_on_the_results": {"doubts": ["ωB97M-V's energy of IrI3 → IrI2 + I is 31 kJ/mol below CCSD(T)'s 202 (both electronic), so the main value is unsure.", "The DFT code warned of IrI3 in CCSD(T) (reference not lowest), so that method's value is less sure.", "The methods disagree on the spin of IrI3: the singlet is lower in ωB97M(2). Every value is for the triplet.", "IrI2 has a degenerate ground state, whose spin–orbit lowering (about 44 kJ/mol to first order) is treated only roughly, and may be off by half or more. Every method shares that error."]}, "run_times": ["search over shapes, conformers and spins, with the learned potential OrbMol-v2, 2 runs (3 to 4 atoms): 10 to 26 s each on 4 vCPUs (AMD EPYC, Intel Xeon).", "rev-vdW-DF2 relaxations and vibrations in plane waves, in the DFT code (4 atoms): 2,964 s on 8 vCPUs (AMD EPYC).", "single points in four functionals in plane waves, in the DFT code, 6 runs (1 to 4 atoms): 68 to 305 s each on 8 vCPUs (AMD EPYC).", "PBE0-D3(BJ) relaxations and vibrations, in the DFT code (4 atoms): 7,901 s on 8 vCPUs (AMD EPYC).", "single points in four functionals, with PBE0's charges and bond orders, in the DFT code, 3 runs (4 atoms): 283 to 758 s each on 8 vCPUs (AMD EPYC).", "survey of the ways to fall apart, with the learned potential OrbMol-v2 (4 atoms): 17 s on 4 vCPUs (AMD EPYC).", "PBE0 single points without and with spin–orbit coupling, in the DFT code, 3 runs (1 to 4 atoms): 5 to 114 s each on 4 vCPUs (AMD EPYC).", "CCSD(T) in a triple-zeta basis, and MP2 in a quadruple-zeta one, in the DFT code, 3 runs (3 to 4 atoms): 227 to 3,947 s each on 16 vCPUs (AMD EPYC, Intel Xeon).", "PBE0-D3(BJ) relaxations and vibrations, in the DFT code, 2 runs (1 to 3 atoms): 8 to 10,535 s each on 4 vCPUs (AMD EPYC).", "single points in four functionals, with PBE0's charges and bond orders, in the DFT code, 3 runs (1 to 3 atoms): 8 to 1,424 s each on 4 vCPUs (AMD EPYC).", "CCSD(T) in a triple-zeta basis, and MP2 in a quadruple-zeta one, in the DFT code (1 atoms): 5 s on 4 vCPUs (AMD EPYC)."]}